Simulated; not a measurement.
{"formula": "C9H10N4O2S", "space_group": "P-1", "property": "relaxed structure and formation energy", "method": {"name": "r²SCAN+rVV10", "program": "dft", "known_error": "On molecular and organic crystals with hydrogen in our tests, none with a Hubbard U, it put 14 formation energies 0.1 eV per atom below their measured enthalpies, and made volumes 5% too small, on average. Its competing phases and elements may have used any of our builds. Put on one zero, their energies agreed within 0.13 meV per atom in nine of ten, but about one magnetic run in fifty ended in another state."}, "notes": ["The hull is built from a list of measured and predicted phases of these elements, in the same method. Most of those were relaxed by a learned potential and then loosely by DFT, which in a few left the potential's cell as it was.", "The formation energy leaves out zero-point energy, which matters with so much hydrogen, and in our tests those of compounds rich in N–H bonds lay 0.06 to 0.19 eV per atom below their measured enthalpies.", "The cohesive energy is relative to free atoms, and not to free molecules.", "An organic compound can lie far above the hull and still keep, since its bonds change only over high barriers.", "The groups are judged by their atoms' distances, and leave out bonds to metals.", "A label such as C1 counts that element's sites, in the structure's order.", "The formation energy is relative to graphite, H₂ molecules, O₂ molecules, N₂ molecules and orthorhombic S₈.", "Our list of phases has no other structure of this formula, so none was compared."], "caution": "Some of these results are doubtful; see the notes after them.", "values": {"formation_energy_eV_per_atom": -0.07, "energy_above_hull_meV_per_atom": 324, "cohesive_energy_eV_per_atom": 4.71, "band_gap_eV": 1.41, "gap_is_direct": false, "least_direct_gap_eV": 1.42, "density_g_per_cm3": 1.6, "volume_Å3_per_atom": 9.49, "magnetic_order": "none", "covalent_groups_of_non_metals_per_formula_unit": {"C9H10N4O2S": 1}, "dimensions_of_bonding": 0, "is_polar": false, "nearest_neighbours_Å": {"H–N": 1.01, "C–H": 1.08, "O–N": 1.23, "C–N": 1.3, "C–C": 1.38, "C–S": 1.68}, "neighbours": {"C1": "2 N at 1.33 and 1.36 Å (117° apart) and 1 S at 1.68 Å", "C2, C4, C8 and C9": "1 H at 1.08 Å and 2 C at 1.38 to 1.41 Å (C–C–C 118 to 121°)", "C3 and C7": "1 N at 1.30 to 1.44 Å and 2 C at 1.39 to 1.49 Å", "C5": "3 C (1 at 1.40, 1 at 1.41 and 1 at 1.47 Å)", "C6": "3 H (2 at 1.09 and 1 at 1.10 Å) and 1 C at 1.49 Å", "H1": "1 N at 1.03 Å, facing 1 S at 2.47 Å (N–H···S 173°)", "H2, H3, H5, H6, H8, H9 and H10": "1 C at 1.08 to 1.10 Å", "H4 and H7": "1 N at 1.01 Å, facing 1 O at 2.02 to 2.14 Å (N–H···O 146 to 162°)", "O1 and O2": "1 N at 1.23 Å", "N1": "1 H at 1.03 Å, 1 N at 1.34 Å and 1 C at 1.36 Å (N–N–C 119°)", "N2": "1 C at 1.30 Å and 1 N at 1.34 Å (C–N–N 120°)", "N3": "2 H at 1.01 Å (119° apart) and 1 C at 1.33 Å", "N4": "2 O at 1.23 Å (123° apart) and 1 C at 1.44 Å", "S": "1 C at 1.68 Å"}, "lowest_mixture_of_other_formulas": [{"formula": "NH4CH2O2N", "space_group": "Ibam", "share_of_atoms": 0.423, "formation_energy_eV_per_atom": -0.731, "structure_is_from": "the Materials Project"}, {"formula": "C", "share_of_atoms": 0.282}, {"formula": "C3H6N6", "space_group": "P2_1/c", "share_of_atoms": 0.128, "formation_energy_eV_per_atom": -0.23}, {"formula": "(NH4)2S5", "space_group": "P2_1/c", "share_of_atoms": 0.096, "formation_energy_eV_per_atom": -0.3, "structure_is_from": "the Materials Project"}, {"formula": "(NH4)2S", "space_group": "Fm-3m", "share_of_atoms": 0.07, "formation_energy_eV_per_atom": -0.377, "structure_is_from": "OQMD"}], "energy_above_that_mixture_meV_per_atom": 324}, "structure": {"cell": {"a": 7.315, "b": 9.193, "c": 8.997, "alpha": 62.19, "beta": 73.93, "gamma": 68.46}, "sites": [["C", "2i", 0.1312, 0.2269, 0.4784], ["C", "2i", 0.1684, 0.1964, 0.9119], ["C", "2i", 0.1919, 0.4891, 0.8283], ["C", "2i", 0.2067, 0.0247, 0.0169], ["C", "2i", 0.229, 0.3069, 0.9435], ["C", "2i", 0.3063, 0.5942, 0.8287], ["C", "2i", 0.302, 0.9617, 0.1578], ["C", "2i", 0.3296, 0.2383, 0.0841], ["C", "2i", 0.3655, 0.0663, 0.1926], ["H", "2i", 0.0752, 0.8008, 0.612], ["H", "2i", 0.0951, 0.2459, 0.8019], ["H", "2i", 0.1671, 0.9386, 0.9891], ["H", "2i", 0.1843, 0.461, 0.3759], ["H", "2i", 0.3424, 0.6846, 0.7004], ["H", "2i", 0.2215, 0.6676, 0.9053], ["H", "2i", 0.3321, 0.2956, 0.5293], ["H", "2i", 0.3774, 0.32, 0.1123], ["H", "2i", 0.4419, 0.0148, 0.3014], ["H", "2i", 0.4457, 0.5128, 0.879], ["O", "2i", 0.2683, 0.6947, 0.2396], ["O", "2i", 0.4242, 0.7238, 0.3919], ["N", "2i", 0.0148, 0.7122, 0.62], ["N", "2i", 0.0577, 0.547, 0.7305], ["N", "2i", 0.2231, 0.3368, 0.4585], ["N", "2i", 0.3344, 0.7826, 0.2697], ["S", "2i", 0.1881, 0.0202, 0.617]], "relaxed_in": "r²SCAN+rVV10", "before_relaxation": {"source": "a measured one from the Crystallography Open Database", "space_group": "P-1", "cell": {"a": 7.445, "b": 9.318, "c": 9.405, "alpha": 62.08, "beta": 76.41, "gamma": 69.02}, "sites": [["C", "2i", 0.1299, 0.2304, 0.4745], ["C", "2i", 0.1766, 0.1958, 0.909], ["C", "2i", 0.1848, 0.4909, 0.8317], ["C", "2i", 0.2135, 0.0244, 0.012], ["C", "2i", 0.226, 0.3065, 0.9453], ["C", "2i", 0.2907, 0.5977, 0.8389], ["C", "2i", 0.299, 0.9647, 0.1521], ["C", "2i", 0.3167, 0.24, 0.0864], ["C", "2i", 0.3527, 0.0684, 0.1924], ["H", "2i", 0.0744, 0.7778, 0.6144], ["H", "2i", 0.1182, 0.2381, 0.8145], ["H", "2i", 0.1813, 0.9515, 0.9871], ["H", "2i", 0.1876, 0.4427, 0.381], ["H", "2i", 0.2478, 0.712, 0.7589], ["H", "2i", 0.2649, 0.5972, 0.9441], ["H", "2i", 0.3121, 0.3082, 0.5127], ["H", "2i", 0.3537, 0.3112, 0.11], ["H", "2i", 0.4109, 0.0249, 0.2873], ["H", "2i", 0.4268, 0.5521, 0.8185], ["O", "2i", 0.2761, 0.6954, 0.2287], ["O", "2i", 0.4183, 0.7271, 0.383], ["N", "2i", 0.0128, 0.7117, 0.6222], ["N", "2i", 0.0574, 0.5445, 0.7336], ["N", "2i", 0.2206, 0.3401, 0.4536], ["N", "2i", 0.3337, 0.7833, 0.2626], ["S", "2i", 0.1873, 0.0275, 0.6138]]}}, "measured": ["Measured at an unlisted temperature: a = 7.445 Å, b = 9.318 Å, c = 9.405 Å, α = 62.08°, β = 76.41° and γ = 69.02° (Wang et al., Acta Crystallographica E, 2008; COD 2219213). The relaxed volume is 8.0% smaller. In the measured cell, the relaxed fractional coordinates put every atom but H within 0.14 Å of its measured place, and every H within 0.83 Å. A measured place of H is often rough, above all where it was found with X-rays, which hardly see H and put it too near the atom that it is bonded to."], "notes_on_the_results": {"notes": ["DFT reaches this structure both by itself and after a learned potential has taken the relaxation's first steps. No distortion of lower symmetry was looked for, except any that an order of spins or orbitals brings, so the crystal may be unstable against one.", "Its volume ends 8% smaller than in the measured structure from which it began. The calculation leaves out thermal and zero-point expansion.", "The strongest bonds, judged by their lengths, form separate C₉H₁₀O₂N₄S groups, and the shortest contact between those is H–O at 2.02 Å. Between atoms other than H it is O–N at 2.99 Å.", "No moments survive from a start with parallel spins.", "The band gap is indirect, from the zone-boundary point k = (0, 0.5, 0.5) to a point near k = (0.25, 0.61, 0.34). At their nearest, the two edges' k-points lie 0.29 Å⁻¹ apart. The least direct gap lies at the zone-boundary point k = (0, 0.5, 0.5). Here k is in the reciprocal axes of the conventional cell.", "In our tests on crystals of molecules, so narrow a gap in r²SCAN+rVV10 was typically 25 to 40% narrower than HSE06's, which may itself be too narrow."]}, "run_times": {"relaxation_and_ground_state": ["The learned potential PET-MAD, first guess at the structure, which DFT may not use (52 atoms): 63 s on 4 vCPUs (AMD EPYC).", "r²SCAN+rVV10 single point, 2 runs (52 atoms, 3×3×3 k-mesh, spin-polarised): 12 to 19 s each on 16 vCPUs.", "r²SCAN+rVV10 relaxation, 5 runs (52 atoms): from 6 s (12 k-points, 3 steps) to 40 s (3×3×3 k-mesh, 15 steps) on 16 vCPUs, summing to 1.7 min.", "r²SCAN+rVV10 single point with band energies, 3 runs (52 atoms, 24 k-points): from 10 s (bands at 15 k-points) to 23 s (bands at 107 k-points) on 16 vCPUs (AMD EPYC), summing to 45 s.", "Together these used 52 vCPU-minutes."]}}